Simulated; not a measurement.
{"reaction": "SbEt3 + NH3 → SbEt2(NH2) + C2H6", "what": "Exchange of Et in triethylantimony with NH3, in the gas", "ligands": {"Et": "ethyl", "NH2": "amido"}, "about": "Each species is calculated as one uncharged molecule in vacuum, in its lowest form found, whatever its form in a real solid, liquid or vapour. Molecules are chosen to fill series, and some have never been made.", "series": ["Exchange of Et in MEt3 with NH3, in the gas", "Exchange of X in SbX3 with NH3, in the gas", "Exchange of Et in SbEt3 with a co-reactant, in the gas"], "method": {"program": "The DFT code, in Gaussian basis sets, with all electrons and scalar relativity (X2C).", "structures": "Shapes, conformers and spins were searched with the learned potential OrbMol-v2. The lowest few of each spin were then relaxed in PBE0-D3(BJ), which also gave the harmonic vibrations. That used x2c-TZVPPall on C and H, and the energies' basis on other atoms.", "energies": "Single points on those structures, each with a search for lower electronic states, in x2c-TZVPPall (quadruple zeta from K on) with added diffuse functions, and with no counterpoise correction. Open shells are unrestricted, and so is a singlet where that lowers it. Each species has the spin that is lowest in ωB97M-V, which is the main method. ωB97M(2) is a double hybrid.", "CCSD(T)": "On restricted Hartree–Fock orbitals, in x2c-TZVPPall, plus MP2's change on going to x2c-QZVPPall with added diffuse functions. Hf to Hg instead have cc-pwCVTZ-PP and cc-pwCVQZ-PP, with core potentials. The valence is correlated, with any shells just under it, and the rest is frozen. It isn't extrapolated to a complete basis.", "thermal_terms": "An ideal gas at 1 bar, of rigid rotors with PBE0-D3(BJ)'s unscaled harmonic vibrations. The entropy of modes under about 100 cm⁻¹ is damped by Grimme's formula. Only one conformer counts, so entropies and free energies of floppy molecules are rough. All the methods share these terms, and the spin–orbit shift.", "charges_and_bond_orders": "Intrinsic charges and spin populations come from the DFT code's own form of intrinsic atomic orbitals, and bond orders are Wiberg–Mayer indices in similar orbitals.", "spin_orbit_coupling": "Its shift is that of self-consistent two-component PBE0, in a triple-zeta basis with spin–orbit core potentials on heavy atoms. A light degenerate radical has its first-order lowering instead, and a free F, Cl or Br atom has its hydride's shift plus that lowering (an atom's from the DFT code's built-in PBE atom)."}, "check_against_measurements": "This reaction counts as unchecked, as the check had too few cases like it. On 30 measured exchange enthalpies (nearly all the mean, per ligand, of replacing all of a centre's halides, methyls or hydrides with HF or water), ωB97M-V is off by a mean of 5 kJ/mol (11%), and passes the marks that were set beforehand.", "check_of_the_search": "Of 139 random reactions that were searched again, with 2.5 times the effort and other random starts, 0 of 263 species and 2 of 32 saddles came out over 4 kJ/mol lower. The largest fall in a barrier was 41 kJ/mol (13%). The reaction enthalpies moved by a mean of 0.1 kJ/mol (0.04%). That leaves out 1 whose repeat hadn't ended.", "products_less_reactants": {"enthalpy_at_298_K_kJ_per_mol": {"ωB97M-V": -16.3, "PBE0-D3(BJ)": -13.4, "r²SCAN-D4": -19.2, "ωB97M(2)": -16.4, "CCSD(T)": -12.5}, "agreement": "The 5 values agree on its sign. They span 7 kJ/mol, or 41% of ωB97M-V's.", "its_parts_kJ_per_mol": {"ωB97M-V electronic energy": -15.0, "spin–orbit shift": 0.2, "PBE0-D3(BJ) zero-point energy": 0.3, "heating to 298 K": -1.7}, "PBE0-D3(BJ)_entropy_at_298_K_J_per_mol_K": 17, "ωB97M-V_Gibbs_energy_at_1_bar_kJ_per_mol": {"298 K": -21, "500 K": -25, "700 K": -29}, "D3(BJ)_dispersion's_part_of_PBE0's_value_kJ_per_mol": 8.2}, "barrier": {"path": "One step, in the reactant's spin, in which one molecule of the co-reactant binds to the centre, and passes a hydrogen to the leaving ligand's donor atom. No other mechanism was searched, and one may be faster. Any complex of the two reactants isn't calculated here. Where a Lewis acid meets a base such as NH3 or H2O, the barrier from their complex can be higher by 100 kJ/mol or more.", "search": "It's the lowest found in 32 tries with the learned potential OrbMol-v2, refined in PBE0-D3(BJ). Only the potential's own saddle, which lies close by, was followed downhill to both sides.", "check_against_measurements": "This kind of step is unchecked, as the check had no such case. A check on 9 measured activation energies (of β-hydride elimination from alkyls of B, Al and Ga, and of the decay of SiH4, Si2H6 and GeH4) missed its marks, as only 5 gave a saddle in PBE0. With ωB97M-V added for such saddles, 9 of the same cases give one, and ωB97M-V is off by a mean of 10 kJ/mol (6.3%), and most on Si2H6, whose saddle lies under its products. Its changes between like molecules are 83% off, and too few are clear for a verdict.", "from_the_separate_reactants_to_the_saddle_without_tunnelling": {"enthalpy_at_298_K_kJ_per_mol": {"ωB97M-V": 201.4, "PBE0-D3(BJ)": 186.9, "r²SCAN-D4": 181.4, "ωB97M(2)": 206.2, "CCSD(T)": 206.5}, "agreement": "The 5 values agree on its sign. They span 25 kJ/mol, or 12% of ωB97M-V's.", "its_parts_kJ_per_mol": {"ωB97M-V electronic energy": 211.9, "spin–orbit shift": 0.1, "PBE0-D3(BJ) zero-point energy": -6.8, "heating to 298 K": -3.8}, "PBE0-D3(BJ)_entropy_at_298_K_J_per_mol_K": -145, "ωB97M-V_Gibbs_energy_at_1_bar_kJ_per_mol": {"298 K": 245, "500 K": 274, "700 K": 303}, "D3(BJ)_dispersion's_part_of_PBE0's_value_kJ_per_mol": -10.8}, "saddle_in_PBE0-D3(BJ)": {"imaginary_wavenumber_cm⁻¹": 827, "breaking": [{"bond": "N–H", "length_Å": 1.135, "order": 0.6}, {"bond": "Sb–C", "length_Å": 2.741, "order": 0.31}], "forming": [{"bond": "C–H", "length_Å": 1.642, "order": 0.25}, {"bond": "Sb–N", "length_Å": 2.217, "order": 0.54}], "moving_hydrogen's_intrinsic_charge_e": 0.29, "centre's_intrinsic_charge_e": 0.87, "atoms_Å": "Sb 0.000 0.000 0.000; C -2.550 1.563 0.891; C -1.246 1.018 1.444; H -3.198 0.761 0.532; H -2.383 2.262 0.067; H -3.108 2.105 1.660; H -1.429 0.304 2.247; H -0.627 1.826 1.843; C -3.137 -2.146 0.947; C -1.664 -2.106 0.552; H -3.799 -2.106 0.075; H -3.417 -3.048 1.507; H -3.405 -1.295 1.581; H -1.045 -2.136 1.456; H -1.392 -3.011 -0.008; C 1.081 1.696 -2.414; C 0.431 1.893 -1.056; H 0.397 1.222 -3.123; H 1.399 2.641 -2.865; H 1.967 1.058 -2.349; H 1.109 2.428 -0.383; H -0.473 2.502 -1.137; N -1.546 -0.361 -1.548; H -1.799 -1.164 -0.786; H -1.223 -0.699 -2.447; H -2.234 0.371 -1.683"}}, "rates": {"method": "Transition-state theory for this one path, with no tunnelling or recrossing, for a free precursor molecule in 100 Pa of the co-reactant. It's capped where the step or its reverse would outrun the collisions of hard spheres 5 Å across. Where the two bind by over about 90 kJ/mol, most of the precursor can be held as their complex, and reacts more slowly than this. It's the forward rate alone, in the high-pressure limit, so a small molecule at a reactor's pressure can be far slower, and a surface far faster. The rates aren't checked against measurements, and an error of 10 kJ/mol changes one 8-fold at 300 °C. The methods share their entropies, whose error can be tenfold too, and isn't in the spread.", "200 °C": {"log10_of_the_rate_per_s": {"ωB97M-V": -19.8, "PBE0-D3(BJ)": -18.2, "r²SCAN-D4": -17.6, "ωB97M(2)": -20.4, "CCSD(T)": -20.4}, "spread_across_methods_in_powers_of_ten": 2.8, "in_ωB97M-V": {"set_by": "the saddle", "ΔH_kJ_per_mol": 202, "log10_of_the_prefactor_of_exp(−ΔH/RT)_per_s": 2.5}}, "300 °C": {"log10_of_the_rate_per_s": {"ωB97M-V": -15.9, "PBE0-D3(BJ)": -14.5, "r²SCAN-D4": -14.0, "ωB97M(2)": -16.3, "CCSD(T)": -16.3}, "spread_across_methods_in_powers_of_ten": 2.3, "in_ωB97M-V": {"set_by": "the saddle", "ΔH_kJ_per_mol": 203, "log10_of_the_prefactor_of_exp(−ΔH/RT)_per_s": 2.7}}, "400 °C": {"log10_of_the_rate_per_s": {"ωB97M-V": -13.1, "PBE0-D3(BJ)": -11.9, "r²SCAN-D4": -11.5, "ωB97M(2)": -13.4, "CCSD(T)": -13.5}, "spread_across_methods_in_powers_of_ten": 2.0, "in_ωB97M-V": {"set_by": "the saddle", "ΔH_kJ_per_mol": 204, "log10_of_the_prefactor_of_exp(−ΔH/RT)_per_s": 2.8}}}, "species": [{"species": "SbEt3", "name": "triethylantimony", "formula": "C6H15Sb", "spin": "singlet", "starts_relaxed": {"by the learned potential": 32, "by DFT, until clearly higher": 3}, "in_PBE0-D3(BJ)": {"bonds_to_the_centre": [{"ligand": "Et", "count": 3, "distances_Å": {"Sb–C": 2.174}, "bond_order": 0.93, "relaxed_force_constant_N_per_m": 194, "ligand's_intrinsic_charge_e": -0.22}], "angles_degrees": {"C–Sb–C": [95, 96]}, "centre's_charge_e": {"intrinsic": 0.68, "Bader": 1.02}, "dipole_moment_D": 0.92, "highest_filled_level_eV": -6.19, "orbital_gap_eV": 6.01, "zero_point_energy_kJ_per_mol": 513.4, "entropy_at_298_K_J_per_mol_K": 438, "strongest_harmonic_infrared_bands_[cm⁻¹,km/mol]": [[702, 26], [3035, 128], [3060, 37], [3099, 88], [3122, 88]], "atoms_Å": "Sb 0.000 0.000 0.000; C -0.941 1.373 2.676; C 0.142 0.469 2.118; H -1.935 0.936 2.557; H -0.952 2.346 2.181; H -0.795 1.555 3.744; H 0.158 -0.493 2.634; H 1.133 0.907 2.258; C -2.392 -1.748 0.888; C -2.103 -0.525 0.034; H -2.120 -1.581 1.933; H -3.453 -2.011 0.868; H -1.833 -2.621 0.543; H -2.399 -0.694 -1.004; H -2.655 0.348 0.389; C 0.866 2.944 -0.377; C -0.323 2.042 -0.656; H 1.773 2.577 -0.862; H 0.692 3.962 -0.737; H 1.075 3.011 0.694; H -1.226 2.408 -0.162; H -0.538 1.997 -1.726"}}, {"species": "NH3", "name": "ammonia", "formula": "H3N", "smiles": "N", "spin": "singlet"}, {"species": "SbEt2(NH2)", "name": "amidodiethylantimony", "formula": "C4H12NSb", "spin": "singlet", "starts_relaxed": {"by the learned potential": 32, "by DFT, until clearly higher": 3}, "in_PBE0-D3(BJ)": {"bonds_to_the_centre": [{"ligand": "Et", "count": 1, "distances_Å": {"Sb–C": 2.158}, "bond_order": 0.91, "relaxed_force_constant_N_per_m": 203, "ligand's_intrinsic_charge_e": -0.23}, {"ligand": "Et", "count": 1, "distances_Å": {"Sb–C": 2.168}, "bond_order": 0.9, "relaxed_force_constant_N_per_m": 195, "ligand's_intrinsic_charge_e": -0.25}, {"ligand": "NH2", "count": 1, "distances_Å": {"Sb–N": 2.042}, "bond_order": 0.89, "relaxed_force_constant_N_per_m": 239, "ligand's_intrinsic_charge_e": -0.37}], "angles_degrees": {"C–Sb–C": [94], "C–Sb–N": [93, 98]}, "centre's_charge_e": {"intrinsic": 0.85, "Bader": 1.23}, "dipole_moment_D": 1.33, "highest_filled_level_eV": -6.48, "orbital_gap_eV": 6.08, "zero_point_energy_kJ_per_mol": 408.2, "entropy_at_298_K_J_per_mol_K": 419, "strongest_harmonic_infrared_bands_[cm⁻¹,km/mol]": [[514, 90], [528, 61], [3035, 93], [3098, 34], [3119, 61]], "atoms_Å": "Sb 0.000 0.000 0.000; C 1.084 -2.499 1.427; C 0.816 -1.998 0.019; H 1.756 -1.823 1.959; H 1.547 -3.490 1.419; H 0.162 -2.573 2.009; H 0.116 -2.646 -0.514; H 1.736 -1.959 -0.570; C 0.087 1.681 -2.594; C 0.243 0.241 -2.141; H -0.908 2.068 -2.365; H 0.811 2.335 -2.100; H 0.238 1.786 -3.672; H 1.231 -0.153 -2.393; H -0.493 -0.408 -2.623; N 1.763 0.845 0.588; H 2.470 0.855 -0.136; H 1.649 1.791 0.925"}}, {"species": "C2H6", "name": "ethane", "formula": "C2H6", "smiles": "CC", "spin": "singlet"}], "run_times": ["search over shapes, conformers and spins, with the learned potential OrbMol-v2, 4 runs (4 to 22 atoms): 11 to 162 s each on 4 vCPUs (AMD EPYC, Intel Xeon).", "PBE0-D3(BJ) relaxations and vibrations, in the DFT code, 2 runs (18 to 22 atoms): 119 to 186 s each on 8 vCPUs (AMD EPYC).", "single points in four functionals, with PBE0's charges and bond orders, in the DFT code, 3 runs (18 to 26 atoms): 77 to 109 s each on 8 vCPUs (AMD EPYC).", "PBE0-D3(BJ) relaxations and vibrations, in the DFT code, 2 runs (4 to 8 atoms): 7 to 12 s each on 4 vCPUs (AMD EPYC).", "single points in four functionals, with PBE0's charges and bond orders, in the DFT code, 2 runs (4 to 8 atoms): 15 to 19 s each on 4 vCPUs (AMD EPYC).", "PBE0 single points without and with spin–orbit coupling, in the DFT code, 2 runs (22 to 26 atoms): 10 to 12 s each on 8 vCPUs (AMD EPYC).", "CCSD(T) in a triple-zeta basis, and MP2 in a quadruple-zeta one, in the DFT code (22 atoms): 210 s on 32 vCPUs (AMD EPYC).", "PBE0 single points without and with spin–orbit coupling, in the DFT code, 3 runs (4 to 18 atoms): 3 to 9 s each on 4 vCPUs (AMD EPYC).", "CCSD(T) in a triple-zeta basis, and MP2 in a quadruple-zeta one, in the DFT code, 2 runs (4 to 8 atoms): 3 to 8 s each on 4 vCPUs (AMD EPYC).", "CCSD(T) in a triple-zeta basis, and MP2 in a quadruple-zeta one, in the DFT code (18 atoms): 118 s on 16 vCPUs (AMD EPYC).", "search for the saddle point, with the learned potential OrbMol-v2 (26 atoms): 709 s on 4 vCPUs (AMD EPYC).", "PBE0-D3(BJ) saddle search and vibrations, in the DFT code (26 atoms): 153 s on 8 vCPUs (AMD EPYC).", "CCSD(T) in a triple-zeta basis, and MP2 in a quadruple-zeta one, in the DFT code (26 atoms): 22 s on one H100."]}